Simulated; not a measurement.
{"formula": "SnNb3O6", "space_group": "P6_3/mcm", "property": "Mössbauer parameters", "of": {"nucleus": "119Sn"}, "method": {"name": "r²SCAN", "program": "dft", "known_error": "In our tests its isomer shifts missed 27 measured ones by 0.12 mm/s on average, and its splittings were typically a quarter off, and too large for tin(II)."}, "notes": ["The parameters are for atoms at rest. Velocities are for the γ ray of 23.87 keV. The splitting has the sign of eQVzz, for the excited level's tabulated quadrupole moment Q of −132 mb (Stone, IAEA, INDC(NDS)-0833, 2021).", "The isomer shift is against CaSnO₃ or SnO₂, from the density at the nucleus by a straight line that is fitted to the measured shifts of 27 sites. How well it ranks similar crystals hasn't been tested.", "Spin–orbit coupling is left out, which can move the gradients at and beside Sn. In our tests it moved some heavy elements' by next to nothing, and Bi's in Bi₂Se₃ by over half."], "values": {"sites": {"Sn": {"isomer_shift_mm_per_s": 4.33, "quadrupole_splitting_mm_per_s": 0.78, "Vzz_1e21_V_per_m2": -9.43, "asymmetry": 0, "Vzz_axis": "along c"}}}, "structure": {"cell": {"a": 5.088, "c": 12.616}, "sites": [["Sn", "2b", 0, 0, 0], ["Nb", "2a", 0, 0, 0.25], ["Nb", "4c", "1/3", "2/3", 0.25], ["O", "12k", 0.3296, 0, 0.1511]], "relaxed_in": "r²SCAN", "starting_structure": "a guess, made by putting other elements into a known structure and scaling its cell"}, "ground_state": {"method": "r²SCAN", "program": "dft", "energy_above_hull_meV_per_atom": 202, "magnetic_order": "none"}, "notes_on_the_results": {"notes": ["By Löwdin's projections, Sn's valence shell holds 1.89 s and 1.03 p electrons, of which the p orbital along the axis of Vzz holds 0.41 electrons, and the two across it 0.31 each on average. These counts move charge from anions to cations, so they compare only between sites with like neighbours, and to about 0.03 electron. In our tests an imbalance of under 0.2 electron followed the gradient poorly. In a few test crystals an s electron was worth about +3.6 mm/s of shift, and a p electron −0.4."]}, "run_times": {"this_property": ["r²SCAN single point with electric field gradients, 2 runs (20 atoms): 7 s (400 k-points) and 10 s (845 k-points) on 16 vCPUs (AMD EPYC).", "r²SCAN single point (20 atoms, 400 k-points): 10 s on 16 vCPUs (AMD EPYC).", "Together these used 7.2 vCPU-minutes."]}}